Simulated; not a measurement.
{"formula": "C8H7NO4S", "space_group": "P-1", "property": "band gap", "method": {"name": "HSE06, without phonons or spin–orbit coupling, but for the values that name the coupling", "program": "dft", "known_error": ""}, "notes": ["HSE06's band edges were sought on its k-mesh, at points where the ground state's bands lie at or near their edges, and where its own levels pointed to a narrower gap. So a place that symmetry doesn't fix is usually taken from those bands, and is only rough.", "Coordinates of k are in the reciprocal axes of the conventional cell."], "values": {"band_gap_eV": 2.66, "gap_type": "indirect", "valence_top_at": "zone-boundary point k = (0.5, 0, 0)", "conduction_bottom_at": "near k = (0.39, −0.17, 0.29)", "least_direct_gap_eV": 2.69, "least_direct_gap_at": "zone-boundary point k = (0.5, 0, 0.5)", "band_gap_with_spin_orbit_eV": 2.66}, "structure": {"cell": {"a": 6.928, "b": 7.83, "c": 7.982, "alpha": 73.85, "beta": 85.46, "gamma": 81.56}, "sites": [["C", "2i", 0.0703, 0.2547, 0.1135], ["C", "2i", 0.1211, 0.0584, 0.2011], ["C", "2i", 0.2099, 0.6772, 0.4367], ["C", "2i", 0.2424, 0.4989, 0.5312], ["C", "2i", 0.2612, 0.8111, 0.5041], ["C", "2i", 0.3275, 0.4548, 0.6925], ["C", "2i", 0.3432, 0.7632, 0.6694], ["C", "2i", 0.378, 0.5862, 0.762], ["H", "2i", 0.0124, 1.0058, 0.7747], ["H", "2i", 0.0596, 0.5806, 0.0808], ["H", "2i", 0.1461, 0.7114, 0.3103], ["H", "2i", 0.2198, 0.998, 0.1129], ["H", "2i", 0.2056, 0.3944, 0.4793], ["H", "2i", 0.3807, 0.8659, 0.7234], ["H", "2i", 0.4433, 0.5499, 0.8874], ["O", "2i", 0.0262, 0.7146, 0.029], ["O", "2i", 0.1161, 0.3735, 0.17], ["O", "2i", 0.3047, 0.1553, 0.7377], ["O", "2i", 0.4608, 0.2332, 0.924], ["N", "2i", 0.3671, 0.2697, 0.7903], ["S", "2i", 0.2354, 0.0394, 0.4017]], "relaxed_in": "r²SCAN+rVV10", "starting_structure": "a measured one from the Crystallography Open Database"}, "ground_state": {"method": "r²SCAN+rVV10", "program": "dft", "energy_above_hull_meV_per_atom": 351, "band_gap_eV": 1.92, "magnetic_order": "none"}, "notes_on_the_results": {"notes": ["Spin–orbit coupling doesn't change the gap in r²SCAN on this structure, and so is taken not to change HSE06's."]}, "run_times": {"this_property": ["HSE06 single point with band energies (42 atoms, 24 k-points, bands at 5 k-points): 34 s on 16 vCPUs (AMD EPYC).", "r²SCAN single point, 2 runs (42 atoms): 7 s (24 k-points) and 13 s (96 k-points) on 16 vCPUs.", "r²SCAN single point with band energies, 2 runs (42 atoms, 24 k-points): 14 s (bands at 59 k-points) and 15 s (bands at 105 k-points) on 16 vCPUs.", "r²SCAN+SOC single point with band energies (42 atoms, 24 k-points, with a search for the band edges over many further k-points): 19 s on 16 vCPUs (AMD EPYC).", "Together these used 27 vCPU-minutes.", "Of these, the runs added for a study of the band edges with spin–orbit coupling (methods run: r²SCAN, r²SCAN+SOC) used 18 vCPU-minutes.", "A calculation may also rest on runs that weren't added for it."]}}